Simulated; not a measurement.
{"formula": "Sc2ZrRu2", "space_group": "Cmmm", "property": "optical response and colour of a metal", "method": {"name": "r²SCAN", "program": "dft", "known_error": "In our tests on 21 metals, its reflectance near 633 nm missed the measured one by 4 percentage points in the median, but by 19 to 28 in copper, TiN and AuAl₂, and in an earlier test by 38 in VN."}, "notes": ["The spectrum is that of independent particles, without local fields or spin–orbit coupling. The free electrons' damping isn't calculated, but taken as 0.1 eV. The transitions between bands are smeared by 0.1 eV, and their lifetimes, which would smooth peaks and dips, are left out.", "A reflectance is a flat surface's at normal incidence, and the colour is that of its mirror reflection in daylight. They and ε are means over polarisations. The film is free-standing and has that mean ε, and the sunlight is AM1.5G. The sphere is far smaller than the wavelength, and a value for a range is a mean over photon energy. The dip is the lowest clear local minimum from 390 to 750 nm, and its place is only rough.", "The lowest plasmon is taken as the first energy at which ε₁ rises through zero with an ε₂ under 2, or under 5 if that zero is sharp. The strongest peak of energy loss can lie far higher. Over 8 eV ε₁ often grazes zero, so the plasmon can be many eV wide, and another zero could have counted. Its energy hasn't been tested against measurement."], "structure": {"cell": {"a": 3.204, "b": 19.38, "c": 3.179}, "sites": [["Sc", "4i", 0, 0.1666, 0], ["Zr", "2a", 0, 0, 0], ["Ru", "4j", 0, 0.414, 0.5]], "relaxed_in": "r²SCAN", "starting_structure": "a calculated one from the Alexandria database"}, "values": {"unscreened_plasma_energy_of_free_electrons_eV": 4.06, "least_unscreened_plasma_energy_over_polarisations_eV": 3.7, "polarisation_of_plasmon_and_onset": "along b", "lowest_plasmon_eV": 11.82, "interband_onset_eV": null, "reflectance_percent": {"450 nm": 44, "550 nm": 47, "633 nm": 56, "650 nm": 57}, "permittivity_at_633_nm": {"ε1": -0.17, "ε2": 24}, "dip_in_reflectance": {"wavelength_nm": 450, "reflectance_percent": 44}, "interband_ε2": {"0.5 eV": 26, "0.75 eV": 15, "1 eV": 17, "1.25 eV": 22, "1.5 eV": 21, "2 eV": 22, "3 eV": 17, "5 eV": 11}, "plasmonic_quality_−ε1/ε2_at_633_nm": 0.01, "colour_CIELAB": {"L*": 75, "a*": 5, "b*": 4, "C*": 7}, "sunlight_absorbed_by_an_opaque_piece_percent": 47, "daylight_through_a_10_nm_film_percent": 26, "width_of_hyperbolic_range_eV": 0.0, "absorption_of_a_small_sphere_in_water_um2_per_um3": {"400 to 700 nm": 13, "700 to 1350 nm": 4.5}, "mean_interband_ε2_from_800_to_2500_nm": 19}, "ground_state": {"method": "r²SCAN", "program": "dft", "energy_above_hull_meV_per_atom": 76, "magnetic_order": "none"}, "notes_on_the_results": {"notes": ["The free electrons' plasma energy is 4.06 eV (3.9 along a, 4.6 along b and 3.7 along c). The plasmon is given for light polarised along b, where the crystal conducts best. That polarisation's ε₁ first rises through zero at 1.59 eV, but with an ε₂ of 17 that is too damped to count as a plasmon. The lowest zero that is sharp, or has little loss, is the plasmon at 11.82 eV.", "Up to 8 eV, the mean ε₂ of the transitions between bands has local peaks of 30 at 1.8 eV and 21 at 4.0 eV. For light polarised along b, the ε₂ of the transitions between bands is already over 1 at 0.3 eV, the lowest energy that is looked at, so no onset is given. A clear window, in which it stays under 1 just above the plasmon, is looked for only where the plasmon lies under 5 eV.", "At 633 nm, by axis, ε is 0.40 + 26i along a, −0.73 + 15i along b and −0.19 + 30i along c. Depending on the polarisation, it reflects 58% along a, 50% along b and 60% along c, a contrast of 10 points.", "The absorption of a small sphere of it in water has no strong, clear peak between 0.5 and 5 eV, but rises to 46 μm² per μm³ by 5 eV. The sphere's plasmon needs ε₁ near −3.5 and a small ε₂.", "From 0.69 eV to 1.58 eV, ε₁ is negative for one polarisation and positive for another, and that is the widest of several such stretches. But to count as hyperbolic it has to be larger in size than ε₂ in both, and no such range is 0.05 eV wide. Within that stretch it comes nearest at 0.80 eV, where ε is 5.6 + 17i along a, −24 + 27i along b and 10 + 11i along c."]}, "run_times": {"this_property": ["r²SCAN single point with independent-particle optics (5 atoms, 630 k-points, 315-point k-mesh for the optics, 90 bands, k·p interpolation between the k-points): 2.4 min on 4 vCPUs (Intel Xeon)."]}}